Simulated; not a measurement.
{"formula": "KZnSb", "space_group": "P6_3/mmc", "property": "phonon spectrum", "method": {"name": "harmonic phonons by finite displacements in r²SCAN+rVV10", "program": "The DFT code for the forces and phonopy 4.13 for the interpolation, with our own scripts for the force constants and sums", "known_error": "In our tests of r²SCAN on insulators without moments, the highest optical frequency at Γ, without any longitudinal shift, was typically 1.3% from the measured one (91 crystals) and the entropy at 298 K 1.2% (62), with nine in ten within about 6 and 4%, but one soft polar mode was 30% too low."}, "notes": ["The force constants are from frozen waves at 8 distinct wavevectors, on a superlattice that is at least 18 Å across.", "The LO–TO splitting is from Born charges and ε∞ found by perturbation theory with r²SCAN.", "The optical frequencies at Γ are without the shift of the longitudinal modes.", "The sums over the modes are given whether or not the crystal survives to each temperature, and leave out anharmonicity and thermal expansion.", "An instability between the calculated wavevectors could be missed, as could a weak one to a uniform strain.", "The Debye temperature is that of a Debye spectrum with the same mean frequency, and can lie far from the usual one, which rests on the sound waves.", "The dispersion's lines are in the reciprocal axes of the conventional cell, and run from Γ up to the wave that doubles the primitive cell. A point with * is interpolated, which is least sure for the lowest branches, and can make a real mode imaginary. At ζ = 0 the longitudinal modes have their shift for that direction.", "The values leave out spin–orbit coupling.", "The remaining notes are on the crystal's structure and ground state.", "Without spin–orbit coupling, a narrow gap in r²SCAN+rVV10 of a compound of Sb, Te, Hg or Tl can be too wide as well as too narrow.", "With spin–orbit coupling a gap in r²SCAN+rVV10 is usually too narrow, so it needn't be nearer the real one than the gap without."], "structure": {"cell": {"a": 4.507, "c": 10.37}, "sites": [["K", "2a", 0, 0, 0], ["Zn", "2c", "1/3", "2/3", 0.25], ["Sb", "2d", "1/3", "2/3", 0.75]], "relaxed_in": "r²SCAN+rVV10", "starting_structure": "a measured one from the Crystallography Open Database"}, "values": {"has_imaginary_modes": false, "highest_frequency_cm-1": 229, "optical_frequencies_at_gamma_cm-1": [42, 42, 59, 72, 78, 90, 90, 97, 97, 129, 147, 212, 212, 212, 212], "highest_longitudinal_frequency_at_gamma_cm-1": 229, "frequencies_at_zone_boundary_cm-1": {"A": [28, 28, 28, 28, 41, 41, 76, 76, 94, 94, 94, 94, 149, 149, 212, 212, 212, 212], "M": [45, 55, 58, 59, 87, 94, 95, 99, 111, 114, 118, 127, 150, 152, 189, 196, 205, 206], "L": [50, 50, 59, 59, 91, 91, 94, 94, 114, 114, 122, 122, 152, 152, 193, 193, 206, 206]}, "dispersion_cm-1": {"(ζ, 0, 0)": {"ζ = 0": [0, 0, 0, 42, 42, 59, 72, 78, 90, 90, 97, 102, 129, 147, 212, 212, 212, 229], "ζ = 1/8*": [19, 27, 47, 50, 55, 62, 74, 79, 90, 97, 97, 104, 128, 137, 210, 211, 215, 226], "ζ = 1/4": [37, 46, 50, 57, 81, 85, 90, 92, 95, 96, 109, 110, 124, 131, 206, 207, 212, 219], "ζ = 3/8*": [45, 51, 56, 60, 86, 94, 94, 95, 106, 112, 119, 123, 132, 142, 199, 205, 206, 206], "ζ = 1/2": [45, 55, 58, 59, 87, 94, 95, 99, 111, 114, 118, 127, 150, 152, 189, 196, 205, 206]}, "(ζ, ζ, 0)": {"ζ = 0": [0, 0, 0, 42, 42, 59, 72, 78, 90, 90, 97, 102, 129, 147, 212, 212, 212, 229], "ζ = 1/6*": [41, 49, 60, 68, 82, 86, 92, 97, 99, 102, 109, 112, 123, 130, 206, 207, 209, 213], "ζ = 1/4": [47, 50, 76, 78, 87, 90, 99, 108, 110, 110, 118, 120, 133, 138, 189, 190, 209, 209], "ζ = 1/3*": [49, 49, 79, 80, 90, 90, 105, 105, 114, 116, 117, 117, 145, 145, 178, 178, 208, 210], "ζ = 1/2": [45, 55, 58, 59, 87, 94, 95, 99, 111, 114, 118, 127, 150, 152, 189, 196, 205, 206]}, "(0, 0, ζ)": {"ζ = 0": [0, 0, 0, 42, 42, 59, 75, 78, 90, 90, 97, 97, 147, 152, 212, 212, 212, 212], "ζ = 1/8*": [8, 8, 11, 41, 41, 58, 75, 78, 90, 90, 97, 97, 147, 151, 212, 212, 212, 212], "ζ = 1/4*": [15, 15, 22, 38, 38, 54, 75, 77, 91, 91, 96, 96, 147, 151, 212, 212, 212, 212], "ζ = 3/8*": [22, 22, 32, 34, 34, 49, 75, 77, 92, 92, 95, 95, 148, 150, 212, 212, 212, 212], "ζ = 1/2": [28, 28, 28, 28, 41, 41, 76, 76, 94, 94, 94, 94, 149, 149, 212, 212, 212, 212]}}, "density_of_states": {"bin_width_cm-1": 20, "percent_of_modes": [0, 2, 14, 9, 20, 19, 9, 4, 0, 5, 16, 1]}, "mean_frequency_cm-1": 117, "mean_frequency_by_element_cm-1": {"K": 107, "Zn": 137, "Sb": 107}, "debye_temperature_of_the_mean_frequency_K": 224, "widest_gap_cm-1": 26, "branch_groups": [{"branches": 14, "range_cm-1": [0, 152], "kinetic_energy_percent": {"K": 42, "Sb": 34, "Zn": 24}}, {"branches": 4, "range_cm-1": [178, 229], "kinetic_energy_percent": {"Zn": 66, "Sb": 33}}], "zero_point_energy_meV_per_atom": 21.7, "vibrational_free_energy_meV_per_atom": {"50 K": 21, "100 K": 14, "200 K": -13, "298 K": -52, "600 K": -215, "1000 K": -490}, "vibrational_entropy_J_per_K_mol_atoms": {"50 K": 7.0, "100 K": 18.0, "200 K": 33.0, "298 K": 42.5, "600 K": 59.7, "1000 K": 72.3}, "isochoric_heat_capacity_J_per_K_mol_atoms": {"50 K": 11.8, "100 K": 19.5, "200 K": 23.3, "298 K": 24.2, "600 K": 24.7, "1000 K": 24.9}, "isochoric_specific_heat_at_298_K_J_per_g_K": 0.32, "mean_on_site_force_constant_N_per_m": {"K": 27, "Zn": 87, "Sb": 109}, "rms_displacement_along_one_axis_at_298_K_Å": {"K": 0.144, "Zn": 0.119, "Sb": 0.119}, "rms_displacement_along_one_axis_at_0_K_Å": {"K": 0.066, "Zn": 0.05, "Sb": 0.043}, "rms_displacement_by_axis_at_298_K_Å": {"K": {"c": 0.137, "perpendicular to c": 0.148}, "Zn": {"c": 0.145, "perpendicular to c": 0.104}, "Sb": {"c": 0.158, "perpendicular to c": 0.093}}}, "ground_state": {"method": "r²SCAN+rVV10", "program": "dft", "energy_above_hull_meV_per_atom": 0, "magnetic_order": "none"}, "notes_on_the_results": {"notes": ["The zone's boundary is listed only where a wave doubles the cell. The softest mode there has 58% of its kinetic energy on Sb, 31% on Zn and 11% on K, and moves the atoms mostly perpendicular to c."]}, "run_times": {"this_property": ["r²SCAN+rVV10 single point, 7 runs (6 atoms, 192 k-points): 7 to 28 s each on 4 vCPUs (AMD EPYC), summing to 2.5 min.", "r²SCAN+rVV10 single point, 21 runs: from 12 s (12 atoms, 96 k-points) to 39 s (24 atoms, 48 k-points) on 16 vCPUs (AMD EPYC), summing to 8.5 min.", "r²SCAN DFPT permittivity and Born charges with their ground state (6 atoms, 147 k-points, 605-point k-mesh for the density and further k-points of its own for the field's response): 2.3 min on 4 vCPUs (AMD EPYC).", "phonopy, phonon spectrum and thermal properties from given force constants (6 atoms): 2 s on 4 vCPUs (Intel Xeon).", "phonopy, phonon density of states from given force constants (6 atoms): 3 s on 4 vCPUs (Intel Xeon).", "phonopy, phonon dispersion from given force constants (6 atoms): 2 s on 4 vCPUs (AMD EPYC).", "Together these used 2.6 vCPU-hours."]}}